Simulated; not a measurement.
{"formula": "ZnFeGeO4", "space_group": "P4_122", "property": "effective masses", "method": {"name": "r²SCAN+U without spin–orbit coupling or phonons, as the bare bands' conductivity masses, averaged over each edge's carriers at 300 K", "program": "The DFT code and BoltzTraP2 26.3.1"}, "notes": ["A carrier's mass is the harmonic mean over directions.", "The distance to the next band is the least at one k-point, among the states within 0.1 eV of the edge.", "The moments are held in their order, which a real crystal may have lost at 300 K. Another order, even of nearly the same energy, can halve or double a heavy mass.", "Values are capped at 50 mₑ. A heavier mass is only rough, and the interpolation's noise can make it far too light.", "These masses can depend strongly on the U, and with the same U two codes differed by a quarter in one of our tests. Real carriers in such a crystal may hop as small polarons, which are left out.", "The remaining notes are on the crystal's structure and ground state.", "In our tests on oxides, the gap in r²SCAN with a U missed measured ones by 0.5 eV on average, and was about as often too wide as too narrow.", "r²SCAN+U can choose the wrong magnetic order, or give one to a crystal that really has none."], "caution": "Some of these results are doubtful; see the notes after them.", "structure": {"cell": {"a": 6.018, "c": 8.158}, "sites": [["Zn", "4c", 0.2525, 0.2525, 0.375], ["Fe", "4a", 0, 0.2458, 0], ["Ge", "4b", 0.5, 0.2487, 0], ["O", "8d", 0.0327, 0.2754, 0.7446], ["O", "8d", 0.2737, 0.4793, 0.9826]], "relaxed_in": "r²SCAN+U (U = 2.5 eV on Fe)", "starting_structure": "a calculated one from the Open Quantum Materials Database"}, "values": {"electron_mass_mₑ": 0.3, "electron_masses_by_direction_mₑ": {"in the ab plane": 0.3, "along c": 0.31}, "electron_density_of_states_mass_mₑ": 0.3, "effective_density_of_conduction_states_at_300_K_per_cm3": 4e+18, "distance_to_the_next_conduction_band_of_its_spin_eV": 2.1, "hole_mass_mₑ": "over 50", "hole_masses_by_direction_mₑ": {"in the ab plane": "over 50", "along c": "over 50"}, "hole_density_of_states_mass_mₑ": 23, "effective_density_of_valence_states_at_300_K_per_cm3": 2.8e+21, "distance_to_the_next_valence_band_of_its_spin_eV": 0.0}, "ground_state": {"method": "r²SCAN+U", "program": "dft", "energy_above_hull_meV_per_atom": 6, "magnetic_order": "antiferromagnetic"}, "notes_on_the_results": {"notes": ["Holes: 61 mₑ in the ab plane and 81 along c, with a harmonic mean of 66. Their density-of-states mass, with all bands and valleys, is 23.4 mₑ. At the edge's own wavevector, the next band of its spin lies 0.06 eV lower. Among the states within 0.1 eV of the edge, that vertical distance falls to zero.", "The magnetic cell is twice as large as the crystal's primitive cell. That folds the bands, so the next band can be the same one, brought from another wavevector.", "The interpolation failed our checks on a uniform k-mesh of 125 points, so these masses are from one of 250, with any finer points near the band edges."], "on_the_method": {"known_error": "We have no test on magnets or on bands as narrow as its holes', whose masses depend strongly on the functional and the U, and whose real carriers often hop as small polarons."}}, "run_times": {"this_property": ["r²SCAN+U single point with band energies, 14 runs (56 atoms, 72 k-points, spin-polarised): from 35 s (bands at 1 k-point) to 13 min (bands at 320 k-points) on 16 vCPUs (AMD EPYC), summing to 67 min.", "BoltzTraP2, band interpolation and Boltzmann transport, 2 runs (56 atoms, 10 bands): 15 s (110 irreducible k-points) and 21 s (279 irreducible k-points) on 4 vCPUs (AMD EPYC).", "Together these used 18 vCPU-hours."]}}